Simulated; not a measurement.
{"formula": "MgAl2Te2Se2", "space_group": "C2", "property": "Bader charges", "method": {"name": "r²SCAN+rVV10, with Bader's analysis of the density", "program": "our DFT code", "known_error": "In our tests on over 100 crystals, our DFT code's and VASP's mean charges of an element differed by 0.01 e in the median, and by about 0.3 e at most, in perchlorates, where our DFT code's match a calculation with all the electrons."}, "notes": ["A Bader charge is not an oxidation state: in a salt it's usually smaller, and in an alloy it also counts how the atoms share the space.", "Our own script averages the atoms' charges, and gives any maximum of the density on a bond between two like atoms of a non-metal or metalloid to those atoms.", "The values leave out spin–orbit coupling.", "The remaining notes are on the crystal's structure and ground state.", "The gap in r²SCAN+rVV10 is typically 20 to 30% too narrow, by our tests.", "With spin–orbit coupling a gap in r²SCAN+rVV10 is usually too narrow, so it needn't be nearer the real one than the gap without."], "structure": {"cell": {"a": 8.35, "b": 11.125, "c": 5.927, "beta": 133.2}, "sites": [["Mg", "2a", 0, 0, 0], ["Al", "2a", 0, 0.4936, 0], ["Al", "2b", 0, 0.7287, 0.5], ["Te", "4c", 0.2256, 0.3515, 0.4817], ["Se", "4c", 0.2258, 0.6212, 0.984]], "relaxed_in": "r²SCAN+rVV10", "starting_structure": "a calculated one from the Open Quantum Materials Database"}, "values": {"mean_charges_e": {"Mg": 1.63, "Al": 2.12, "Te": -1.4, "Se": -1.53}, "mean_basin_volumes_Å3": {"Mg": 7.3, "Al": 7.3, "Te": 48.8, "Se": 40.7}}, "ground_state": {"method": "r²SCAN+rVV10", "program": "our DFT code", "energy_above_hull_meV_per_atom": 14, "magnetic_order": "none"}, "run_times": {"this_property": ["Our DFT code, r²SCAN+rVV10 single point with Bader charges (7 atoms, 200 k-points): 26 s on 4 vCPUs (AMD EPYC)."]}}